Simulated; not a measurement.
{"conductor": "Ag (fcc)", "space_group": "Fm-3m (225)", "shape": "a free-standing (111) film", "atoms_in_the_bare_cut's_repeat": "Ag4", "nominal_thickness_nm_at_r²SCAN's_lattice": 0.95, "series": ["The (111) films of Ag (fcc)"], "about": "The ballistic conductance counts the channels that are open along the current, with the atoms at rest. It's the most that this perfect periodic structure could pass, with ideal contacts, and isn't a resistivity: a real line conducts far less once it's longer than a mean free path, and roughness can scatter its surface's states most.", "method": "Plane-wave PAW DFT in VASP, in r²SCAN, PBEsol, RPBE and PBEsol+SOC, at 450 eV, with the datasets Ag, about 15 Å of vacuum and no dipole correction. The structure is r²SCAN's, and in PBEsol and RPBE it's scaled evenly to that method's own bulk volume, without being relaxed again. PBEsol+SOC adds spin–orbit coupling to PBEsol's converged potential, without further self-consistency. The self-consistent run, which gives the work function, has a Gaussian smearing of 0.06 eV, and k-points that span 96 Å or more. In its fixed potential we took the bands and their slopes at 1002 k-points in r²SCAN, on a mesh that is 4 times as fine near the Fermi level. Our own script then continued each level linearly across its cell of that mesh, found the chemical potential at 300 K, and averaged the number of open channels over the electrons' energies. The bulk's values are calculated likewise, along the same direction. The nominal thickness is that of a layer that holds the conductor's atoms at the bulk's mean volume for an atom. The excess energy is at 0 K, over as much of the bulk crystal as its atoms make. 1 fΩ m² is 10⁻¹⁵ Ω m², and one quantum is 77.5 µS.", "structure_found_by": "It's a flat cut through the crystal. It keeps r²SCAN's bulk lattice along its plane, in the shortest repeat. PBEsol relaxed all its atoms, both as cut and from a shaken start with no symmetry. The shaken one ended no lower, to within 4 meV, so r²SCAN then relaxed the other. Longer repeats and other packings weren't searched, so it needn't be the lowest form, and a real film might reconstruct or break up. r²SCAN's relaxation has 0.1 eV of smearing, and k-points that span 40 Å or more. With those it also tried a start with parallel moments and one with mixed signs. No moment of 0.1 μB stayed that lowers the cell by 3 meV, so the final runs start with no spin.", "tests": "Our sums gave free electrons' exact conductance within 1% in one, two and three dimensions, but they can miscount at a node or a small gap, usually upwards, unless the mesh there is very fine. Several metals' bulk conductances are within about 1% of those that a second code, our DFT code, gave by another method, and CoSi's and CuAl2's within 3%. A finer mesh moved most tested bulks' by at most about 1%. In seven films, of Cu, Ru, Mo, NiAl, MoP, CoSi and NbAs, a cutoff of 600 eV, 5 Å more vacuum, denser k-points or a finer mesh for the bands moved r²SCAN's conductance by at most 1.1%, its excess energy by 0.4% and its work function by 0.03 eV (0.7%). ", "lab_check": "The conductance hasn't been checked against measurements. The work functions missed our check, on 24 clean faces of ten elements, in films of 1.5 nm or more, against Derry, Kern and Worth's recommended values (as arXiv:1902.07811 quotes them). On average r²SCAN's were 0.28 eV (5.9%) off, PBEsol's 0.20 eV (4.2%) and RPBE's 0.41 eV (8.7%), mostly too low, where our mark was 5%. Their changes between faces were 38 to 43% off, against a mark of 35%, though about 89% had the right sign.", "doubts": ["Some of these results are doubtful; see the notes after them."], "results": {"r²SCAN": {"ballistic_conductance_along": {"[10-1]": {"in_quanta_of_2e2_over_h_per_nm_of_width": 11.6, "per_area_of_the_cross_section_per_fOhm_m2": 0.947, "the_bulk's_per_fOhm_m2": 0.907, "over_the_bulk's": 1.04, "quanta_with_the_chemical_potential_shifted_by_eV": {"-0.2": 11.2, "-0.1": 11.4, "+0.1": 11.7, "+0.2": 11.5}, "conductivity_over_the_bulk's_if_all_states_had_one_lifetime": 1.0}, "[1-21]": {"in_quanta_of_2e2_over_h_per_nm_of_width": 11.0, "per_area_of_the_cross_section_per_fOhm_m2": 0.897, "the_bulk's_per_fOhm_m2": 0.868, "over_the_bulk's": 1.03, "quanta_with_the_chemical_potential_shifted_by_eV": {"-0.2": 10.6, "-0.1": 10.8, "+0.1": 11.1, "+0.2": 10.8}, "conductivity_over_the_bulk's_if_all_states_had_one_lifetime": 1.0}}, "density_of_states_at_the_chemical_potential_per_eV_and_atom_of_the_conductor": 0.28, "the_bulk's_density_of_states": 0.258, "work_function_eV": 4.46, "excess_energy_eV_per_atom": 0.207, "excess_energy_per_nominal_surface_J_m2": 0.91}, "PBEsol": {"lengths_scaled_by": 0.9872, "ballistic_conductance_along": {"[10-1]": {"in_quanta_of_2e2_over_h_per_nm_of_width": 11.7, "per_area_of_the_cross_section_per_fOhm_m2": 0.968, "the_bulk's_per_fOhm_m2": 0.925, "over_the_bulk's": 1.05, "quanta_with_the_chemical_potential_shifted_by_eV": {"-0.2": 11.3, "-0.1": 11.6, "+0.1": 11.6, "+0.2": 11.6}, "conductivity_over_the_bulk's_if_all_states_had_one_lifetime": 0.983}, "[1-21]": {"in_quanta_of_2e2_over_h_per_nm_of_width": 10.9, "per_area_of_the_cross_section_per_fOhm_m2": 0.901, "the_bulk's_per_fOhm_m2": 0.886, "over_the_bulk's": 1.02, "quanta_with_the_chemical_potential_shifted_by_eV": {"-0.2": 10.6, "-0.1": 10.8, "+0.1": 10.8, "+0.2": 10.8}, "conductivity_over_the_bulk's_if_all_states_had_one_lifetime": 0.983}}, "density_of_states_at_the_chemical_potential_per_eV_and_atom_of_the_conductor": 0.301, "the_bulk's_density_of_states": 0.262, "work_function_eV": 4.64, "excess_energy_eV_per_atom": 0.222, "excess_energy_per_nominal_surface_J_m2": 1.0}, "RPBE": {"lengths_scaled_by": 1.0253, "ballistic_conductance_along": {"[10-1]": {"in_quanta_of_2e2_over_h_per_nm_of_width": 11.2, "per_area_of_the_cross_section_per_fOhm_m2": 0.895, "the_bulk's_per_fOhm_m2": 0.867, "over_the_bulk's": 1.03, "quanta_with_the_chemical_potential_shifted_by_eV": {"-0.2": 10.8, "-0.1": 11.0, "+0.1": 11.3, "+0.2": 11.3}, "conductivity_over_the_bulk's_if_all_states_had_one_lifetime": 1.01}, "[1-21]": {"in_quanta_of_2e2_over_h_per_nm_of_width": 10.7, "per_area_of_the_cross_section_per_fOhm_m2": 0.854, "the_bulk's_per_fOhm_m2": 0.829, "over_the_bulk's": 1.03, "quanta_with_the_chemical_potential_shifted_by_eV": {"-0.2": 10.3, "-0.1": 10.5, "+0.1": 10.8, "+0.2": 10.7}, "conductivity_over_the_bulk's_if_all_states_had_one_lifetime": 1.01}}, "density_of_states_at_the_chemical_potential_per_eV_and_atom_of_the_conductor": 0.301, "the_bulk's_density_of_states": 0.284, "work_function_eV": 4.27, "excess_energy_eV_per_atom": 0.131, "excess_energy_per_nominal_surface_J_m2": 0.55}, "PBEsol+SOC": {"lengths_scaled_by": 0.9872, "ballistic_conductance_along": {"[10-1]": {"in_quanta_of_2e2_over_h_per_nm_of_width": 11.7, "per_area_of_the_cross_section_per_fOhm_m2": 0.966, "the_bulk's_per_fOhm_m2": 0.925, "over_the_bulk's": 1.04, "quanta_with_the_chemical_potential_shifted_by_eV": {"-0.2": 11.3, "-0.1": 11.6, "+0.1": 11.6, "+0.2": 11.7}, "conductivity_over_the_bulk's_if_all_states_had_one_lifetime": 0.982}, "[1-21]": {"in_quanta_of_2e2_over_h_per_nm_of_width": 10.9, "per_area_of_the_cross_section_per_fOhm_m2": 0.899, "the_bulk's_per_fOhm_m2": 0.885, "over_the_bulk's": 1.01, "quanta_with_the_chemical_potential_shifted_by_eV": {"-0.2": 10.6, "-0.1": 10.8, "+0.1": 10.7, "+0.2": 10.9}, "conductivity_over_the_bulk's_if_all_states_had_one_lifetime": 0.982}}, "density_of_states_at_the_chemical_potential_per_eV_and_atom_of_the_conductor": 0.301, "the_bulk's_density_of_states": 0.263}}, "agreement_on_the_conductance_per_area": {"[10-1]": {"range_across_methods_as_percent_of_their_mean": 8, "it_is": "within 3% of the bulk's in at least one method"}, "[1-21]": {"range_across_methods_as_percent_of_their_mean": 5, "it_is": "within 3% of the bulk's in at least one method"}}, "inside_the_film": {"about": "In r²SCAN. The shares of the conductance along [10-1] weigh each state by its projections on the atoms' spheres, which favour d orbitals.", "layers": 4, "spacings_of_the_top_layers_in_the_bulk_and_here_A": [[2.37, 2.357], [2.37, 2.337], [2.37, 2.357]], "percent_of_the_conductance_by_layer_from_the_top": [["Ag", 25.2], ["Ag", 24.8], ["Ag", 24.8], ["Ag", 25.2]]}, "structure_in_r²SCAN": {"repeat_A": [[2.9027, 0.0, 0.0], [1.4514, 2.5138, 0.0]], "currents'_directions": {"[10-1]": [1.0, 0.0, 0.0], "[1-21]": [0.0, -1.0, 0.0]}, "atoms_A": [["Ag", 0.0, 0.0, 7.525], ["Ag", 2.903, 1.676, 9.882], ["Ag", 1.451, 0.838, 12.218], ["Ag", 0.0, 0.0, 14.575]]}, "notes_on_the_results": {"doubts": ["In PBEsol the chemical potential is over 0.05 eV from the self-consistent run's Fermi level, so that run's k-points or smearing may be too coarse, and the work function may be as far off."]}, "run_times": ["r²SCAN relaxation of a bulk crystal, in VASP (1 atoms): 16 s on 16 vCPUs (Intel Xeon).", "r²SCAN bands of a bulk crystal, in VASP (1 atoms): 154 s on 16 vCPUs (AMD EPYC).", "PBEsol relaxation of a bulk crystal, in VASP, 2 runs (1 atoms): 5 to 8 s each on 16 vCPUs (Intel Xeon).", "PBEsol bands of a bulk crystal, in VASP (1 atoms): 69 s on 16 vCPUs (AMD EPYC).", "RPBE relaxation of a bulk crystal, in VASP, 2 runs (1 atoms): 6 to 12 s each on 16 vCPUs (Intel Xeon).", "RPBE bands of a bulk crystal, in VASP (1 atoms): 113 s on 16 vCPUs (Intel Xeon).", "PBEsol bands with spin–orbit coupling of a bulk crystal, in VASP (1 atoms): 325 s on 16 vCPUs (Intel Xeon).", "PBEsol relaxation of a film, in VASP, 2 runs (4 atoms): 33 to 91 s each on 16 vCPUs (AMD EPYC, Intel Xeon).", "r²SCAN relaxation of a film, in VASP (4 atoms): 100 s on 16 vCPUs (AMD EPYC).", "r²SCAN single point of a film, in VASP, 2 runs (4 atoms): 64 to 75 s each on 16 vCPUs (AMD EPYC, Intel Xeon).", "r²SCAN bands of a film, in VASP (4 atoms): 707 s on 16 vCPUs (Intel Xeon).", "r²SCAN single point of a bulk crystal, in VASP (1 atoms): 225 s on 16 vCPUs (Intel Xeon).", "PBEsol bands of a film, in VASP (4 atoms): 459 s on 16 vCPUs (Intel Xeon).", "PBEsol single point of a bulk crystal, in VASP (1 atoms): 108 s on 16 vCPUs (AMD EPYC).", "RPBE bands of a film, in VASP (4 atoms): 279 s on 16 vCPUs (AMD EPYC).", "RPBE single point of a bulk crystal, in VASP (1 atoms): 124 s on 16 vCPUs (AMD EPYC).", "PBEsol bands with spin–orbit coupling of a film, in VASP (4 atoms): 1,374 s on 16 vCPUs (AMD EPYC)."]}